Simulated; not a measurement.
{"formula": "Ba2Mg5In3", "space_group": "Ibam", "property": "relaxed structure and formation energy", "method": {"name": "r²SCAN", "program": "dft", "known_error": "On alloys and other crystals with few anions or none in our tests, it missed measured formation enthalpies by 0.05 eV per atom and volumes by 1.5% on average. Its competing phases and elements may have used any of our builds. Put on one zero, their energies agreed within 0.13 meV per atom in nine of ten, but about one magnetic run in fifty ended in another state."}, "notes": ["A learned potential took the relaxation's first steps, and DFT finished it. No distortion of lower symmetry was looked for, except any that an order of spins or orbitals brings, so the crystal may be unstable against one.", "The hull is built from a list of measured and predicted phases of these elements, in the same method. Most of those were relaxed by a learned potential and then loosely by DFT, which in a few left the potential's cell as it was.", "The states at the Fermi level are averaged over about 0.1 eV.", "A label such as Mg1 counts that element's sites, in the structure's order.", "The formation energy is relative to bcc Ba, hcp Mg and tetragonal In.", "Our list of phases has no other structure of this formula, so none was compared."], "structure": {"cell": {"a": 12.47, "b": 13.838, "c": 7.01}, "sites": [["Ba", "8j", 0.2484, 0.1233, 0], ["Mg", "4a", 0, 0, 0.25], ["Mg", "8g", 0, 0.2485, 0.25], ["Mg", "8j", 0.1362, 0.383, 0], ["In", "4b", 0.5, 0, 0.25], ["In", "8j", 0.1324, 0.8711, 0]], "relaxed_in": "r²SCAN", "before_relaxation": {"source": "a calculated one from the Alexandria database", "space_group": "Ibam", "cell": {"a": 12.652, "b": 13.77, "c": 7.01}, "sites": [["Ba", "8j", 0.2487, 0.1232, 0], ["Mg", "4a", 0, 0, 0.25], ["Mg", "8g", 0, 0.2499, 0.25], ["Mg", "8j", 0.1365, 0.3812, 0], ["In", "4b", 0.5, 0, 0.25], ["In", "8j", 0.1338, 0.8714, 0]]}}, "values": {"formation_energy_eV_per_atom": -0.304, "energy_above_hull_meV_per_atom": 41, "cohesive_energy_eV_per_atom": 2.29, "band_gap_eV": 0.0, "states_at_fermi_level_per_eV_per_atom": 0.56, "unenhanced_sommerfeld_coefficient_mJ_per_K2_per_mol_of_atoms": 1.32, "density_g_per_cm3": 4.07, "volume_Å3_per_atom": 30.24, "magnetic_order": "none", "dimensions_of_bonding": 3, "is_polar": false, "nearest_neighbours_Å": {"Mg–In": 2.89, "Ba–Mg": 3.62}, "neighbours": {"Ba": "10 Mg at 3.62 to 4.01 Å and 6 In at 3.74 to 3.98 Å", "Mg1": "4 In at 3.00 Å, 4 Mg (2 at 3.44 and 2 at 3.50 Å) and 4 Ba at 3.95 Å [distorted cuboctahedron]", "Mg2": "3 In (2 at 2.92 and 1 at 3.48 Å), 5 Mg (2 at 3.07, 1 at 3.44 and 2 at 3.50 Å) and 4 Ba (2 at 3.96 and 2 at 4.01 Å) [distorted cuboctahedron]", "Mg3": "3 In (1 at 2.89 and 2 at 2.93 Å), 2 Mg at 3.07 Å and 4 Ba (1 at 3.62, 2 at 3.79 and 1 at 3.86 Å)", "In1": "6 Mg (4 at 2.93 and 2 at 3.48 Å), 2 In at 3.50 Å and 4 Ba at 3.98 Å [distorted cuboctahedron]", "In2": "5 Mg (1 at 2.89, 2 at 2.92 and 2 at 3.00 Å) and 4 Ba (1 at 3.74, 1 at 3.78 and 2 at 3.79 Å)"}, "lowest_mixture_of_other_formulas": [{"formula": "BaMg2In2", "space_group": "I4/mmm", "share_of_atoms": 0.618, "formation_energy_eV_per_atom": -0.421, "structure_is_from": "the Materials Project"}, {"formula": "Ba2Mg17", "space_group": "R-3m", "share_of_atoms": 0.224, "formation_energy_eV_per_atom": -0.068, "structure_is_from": "the Materials Project"}, {"formula": "BaMgIn", "space_group": "P4/nmm", "share_of_atoms": 0.159, "formation_energy_eV_per_atom": -0.439, "structure_is_from": "Alexandria"}], "energy_above_that_mixture_meV_per_atom": 41}, "notes_on_the_results": {"notes": ["The relaxed crystal is itself among the listed phases, one from Alexandria.", "No moments survive from a start with parallel spins."]}, "run_times": {"relaxation_and_ground_state": ["The learned potential PET-MAD, first guess at the structure, which DFT may not use (20 atoms): 12 s on 4 vCPUs (Intel Xeon).", "r²SCAN single point, 2 runs (20 atoms): 19 s (72 k-points, light settings) and 45 s (24 k-points, spin-polarised) on 4 vCPUs (AMD EPYC).", "r²SCAN single point, 2 runs (20 atoms): 12 s (144 k-points) and 15 s (72 k-points, spin-polarised, light settings) on 16 vCPUs (AMD EPYC).", "r²SCAN relaxation (20 atoms, 81 k-points, 5 steps): 18 s on 16 vCPUs (AMD EPYC).", "r²SCAN single point with band energies (20 atoms, 96 k-points, bands at 76 k-points): 27 s on 16 vCPUs (AMD EPYC).", "Together these used 24 vCPU-minutes."]}}